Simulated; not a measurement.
{"formula": "Zn2(O2)(SeO4)2", "space_group": "P2_1/c", "property": "band gap", "method": {"name": "HSE06, without phonons or spin–orbit coupling", "program": "dft", "known_error": "We have no test on such magnets, and in our tests on 44 magnetic insulators of 3d metals HSE06 missed the measured gap by 0.7 eV on average."}, "notes": ["The least direct gap is taken within one spin.", "The remaining notes are on the crystal's structure and ground state.", "r²SCAN can choose the wrong magnetic order, or give one to a crystal that really has none."], "caution": "The crystal's structure or ground state is in some doubt; see the notes after the results.", "values": {"band_gap_eV": 4.9, "gap_type": "between opposite spins", "valence_top_at": "Γ", "conduction_bottom_at": "Γ", "least_direct_gap_eV": 4.97, "least_direct_gap_at": "Γ", "sizes_of_the_largest_moments_within_atomic_spheres_μB": {"O": 0.56}}, "structure": {"cell": {"a": 5.469, "b": 8.706, "c": 10.029, "beta": 121.5}, "sites": [["Zn", "4e", 0.1134, 0.2368, 0.0828], ["Se", "4e", 0.2455, 0.5993, 0.2621], ["O", "4e", 0.0111, 0.5931, 0.3177], ["O", "4e", 0.1716, 0.7407, 0.1372], ["O", "4e", 0.2397, 0.0651, 0.6828], ["O", "4e", 0.4317, 0.1311, 0.0861], ["O", "4e", 0.4766, 0.5676, -0.0004]], "relaxed_in": "r²SCAN", "starting_structure": "a calculated one from the Alexandria database"}, "ground_state": {"method": "r²SCAN", "program": "dft", "energy_above_hull_meV_per_atom": 46, "band_gap_eV": 3.08, "magnetic_order": "ferromagnetic", "kind_of_order_is_decided_in_this_method": false}, "notes_on_the_results": {"notes": ["The valence top is in the majority spin, and the conduction bottom in the other.", "The remaining notes are on the crystal's structure and ground state.", "The magnetic order is undecided, since the lowest states are too close to rank with confidence."]}, "run_times": {"this_property": ["HSE06 single point with band energies (28 atoms, 16 k-points, bands at 5 k-points, spin-polarised): 45 s on 16 vCPUs (AMD EPYC)."]}}